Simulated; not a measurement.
{"formula": "BiSb3", "space_group": "Pmm2", "property": "Mössbauer parameters", "of": {"nucleus": "121Sb"}, "method": {"name": "r²SCAN+rVV10", "program": "dft", "known_error": "In our tests its isomer shifts missed 16 measured ones by 0.5 mm/s on average, and its quadrupole couplings missed 83 measured ones of various elements, three of them Sb's, by 10% in the median."}, "notes": ["The parameters are for atoms at rest. Velocities are for the γ ray of 37.13 keV. The coupling is eQVzz, for the ground level's tabulated quadrupole moment Q of −543 mb (Stone, IAEA, INDC(NDS)-0833, 2021). A site's number counts its element's sites in the structure's order.", "The isomer shift is against InSb, from the density at the nucleus by a straight line that is fitted to the measured shifts of 16 sites. In our tests that line put InSb itself at +0.47 mm/s, and not at zero. How well it ranks similar crystals hasn't been tested.", "Spin–orbit coupling is left out, which can move the gradients at and beside Bi and Sb. In our tests it moved some heavy elements' by next to nothing, and Bi's in Bi₂Se₃ by over half.", "Where the asymmetry is near 1, the signs and Vzz's axis say little."], "structure": {"cell": {"a": 4.337, "b": 6.267, "c": 4.692}, "sites": [["Bi", "1a", 0, 0, 0], ["Sb", "1b", 0, 0.5, 0.0891], ["Sb", "1c", 0.5, 0, 0.5721], ["Sb", "1d", 0.5, 0.5, 0.4971]], "relaxed_in": "r²SCAN+rVV10", "starting_structure": "a calculated one from the Alexandria database"}, "values": {"sites": {"Sb1": {"isomer_shift_mm_per_s": -2.29, "quadrupole_coupling_mm_per_s": -3.34, "Vzz_1e21_V_per_m2": 7.62, "asymmetry": 0.81, "Vzz_axis": "along a"}, "Sb2": {"isomer_shift_mm_per_s": -2.32, "quadrupole_coupling_mm_per_s": 1.72, "Vzz_1e21_V_per_m2": -3.92, "asymmetry": 0.78, "Vzz_axis": "along c"}, "Sb3": {"isomer_shift_mm_per_s": -2.86, "quadrupole_coupling_mm_per_s": 2.23, "Vzz_1e21_V_per_m2": -5.09, "asymmetry": 0.19, "Vzz_axis": "along c"}}, "mean_isomer_shift_mm_per_s": -2.49}, "ground_state": {"method": "r²SCAN+rVV10", "program": "dft", "energy_above_hull_meV_per_atom": 15, "magnetic_order": "none"}, "notes_on_the_results": {"notes": ["By Löwdin's projections, Sb1's valence shell holds 1.77 s and 3.24 p electrons, of which the p orbital along the axis of Vzz holds 1.01 electrons, and the two across it 1.12 each on average; Sb2's valence shell holds 1.78 s and 3.28 p electrons, of which the p orbital along the axis of Vzz holds 1.12 electrons, and the two across it 1.08 each on average; Sb3's valence shell holds 1.80 s and 3.15 p electrons, of which the p orbital along the axis of Vzz holds 1.09 electrons, and the two across it 1.03 each on average. These counts move charge from anions to cations, so they compare only between sites with like neighbours, and to about 0.03 electron. In our tests an imbalance of under 0.2 electron followed the gradient poorly. In a few test crystals an s electron was worth about −19 mm/s of shift, and a p electron +1.", "The remaining notes are on the crystal's structure and ground state.", "Another structure of this formula, one built by analogy with a form of SnP₃, in space group R-3m, lies 7 meV per atom below the crystal."]}, "run_times": {"this_property": ["r²SCAN+rVV10 single point with electric field gradients, 2 runs (4 atoms): 14 s (3,120 k-points) and 36 s (7,904 k-points) on 16 vCPUs (AMD EPYC).", "r²SCAN+rVV10 single point (4 atoms, 1,638 k-points): 20 s on 16 vCPUs (Intel Xeon).", "Together these used 19 vCPU-minutes."]}}